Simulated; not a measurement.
{"formula": "BaRhNp2S4", "space_group": "Cmcm", "property": "band gap", "method": {"name": "HSE06, without phonons or spin–orbit coupling", "program": "dft", "known_error": "In our tests HSE06 left no gap in two magnets that are measured to have one of about 1 eV or more."}, "notes": ["The calculation keeps the crystal's symmetry, so it could miss a gap that needs orbitals or charges to order, or atoms to pair.", "The remaining notes are on the crystal's structure and ground state.", "A partly filled 5f shell has several states in r²SCAN, and a calculation can end in one that is up to 0.1 eV per atom above the lowest, with another gap and another ranking of the magnetic orders. In our tests, r²SCAN's volumes for metals with moments on uranium, plutonium or americium ran from 6% too small to 15% too large.", "The ground state's moments on neptunium are the spins alone, without the orbital moments that spin–orbit coupling brings. The real moments on neptunium, and their order, may be quite different, and in many such metals they vanish.", "DFT can miss strong correlation in the 5f bands of neptunium, so the real states at the Fermi level may be quite different.", "r²SCAN can give a metal moments that are too large, or that the real one lacks, and can choose the wrong order."], "caution": "The crystal's structure or ground state is in some doubt; see the notes after the results.", "structure": {"cell": {"a": 3.973, "b": 13.833, "c": 13.821}, "sites": [["Ba", "4c", 0, 0.1058, 0.25], ["Rh", "4c", 0, 0.8434, 0.25], ["Np", "8f", 0, 0.3654, 0.0657], ["S", "4a", 0, 0, 0], ["S", "4c", 0, 0.4355, 0.25], ["S", "8f", 0, 0.2715, 0.6143]], "relaxed_in": "r²SCAN", "starting_structure": "a calculated one from the Alexandria database"}, "values": {"band_gap_eV": 0.0}, "ground_state": {"method": "r²SCAN", "program": "dft", "energy_above_hull_meV_per_atom": 64, "band_gap_eV": 0.0, "band_gap_with_spin_orbit_eV": 0.0, "magnetic_order": "antiferromagnetic", "kind_of_order_is_decided_in_this_method": false}, "notes_on_the_results": {"notes": ["The remaining notes are on the crystal's structure and ground state.", "The magnetic order is undecided, since the lowest states are too close to rank with confidence.", "Spin–orbit coupling takes the ground state's density of states at the Fermi level from 0.32 to 0.39 per eV per atom."]}, "run_times": {"this_property": ["HSE06 single point with band energies (16 atoms, 40 k-points, bands at 8 k-points, spin-polarised): 45 min on 16 vCPUs (Intel Xeon).", "HSE06 single point with band energies (16 atoms, 40 k-points, bands at 8 k-points, spin-polarised): 14 min on 32 vCPUs (Intel Xeon).", "PBEsol+U single point, 3 runs (16 atoms, 12 k-points, spin-polarised): 59 s to 5.1 min each on 4 vCPUs (Intel Xeon), summing to 7.4 min.", "PBEsol+U search for the lowest filling of the orbitals (16 atoms, 12 k-points, spin-polarised, light settings): 5.3 min on 4 vCPUs (Intel Xeon).", "Together these used 20 vCPU-hours."]}}